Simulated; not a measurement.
{"formula": "BaWO4", "space_group": "P2_1/c", "property": "point defect", "of": {"defect": "O vacancy", "site": ["O", "4e", 0.2235, 0.7264, 0.5465]}, "method": {"name": "HSE06 supercell at one k-point, with the atoms held where r²SCAN left them after a search in PBEsol, and corrected for its size", "program": "VASP 6.6.1, with our DFT code for the band gap and the permittivities, and pydefect 0.10.1 for the correction", "known_error": "Seven anion vacancies' levels were 0.5 eV from measured ones on average."}, "notes": ["In such a compound of W, HSE06's gap may be too wide as well as too narrow, and the levels' depths err with it.", "The remaining notes are on the crystal's structure and ground state.", "A real form can lie above another if it is made at high pressure or temperature. DFT can also misrank two forms, as r²SCAN puts rutile above anatase, and hcp Co above bcc.", "In a wide-gap oxide of Ti, V, Nb, Ta, Mo or W, the gap in r²SCAN is typically 0 to 15% below the measured edge of absorption, by our tests."], "caution": "Some of these results are doubtful; see the notes after them.", "structure": {"cell": {"a": 7.513, "b": 7.168, "c": 14.758, "beta": 116.23}, "sites": [["Ba", "4e", -0.0002, 0.1539, 0.1574], ["Ba", "4e", 0.4969, 0.5633, 0.8536], ["W", "4e", 0.0112, 0.1563, 0.4186], ["W", "4e", 0.4269, 0.5546, 0.5838], ["O", "4e", 0.1237, 0.0736, 0.5746], ["O", "4e", 0.1437, 0.7515, 0.7056], ["O", "4e", 0.1606, 0.1358, 0.974], ["O", "4e", 0.1779, 0.0232, 0.3875], ["O", "4e", 0.2235, 0.7264, 0.5465], ["O", "4e", 0.3797, 0.0856, 0.1718], ["O", "4e", 0.374, 0.1885, 0.83], ["O", "4e", 0.4223, 0.635, 0.4464]], "relaxed_in": "r²SCAN", "starting_structure": "a calculated one from the Materials Project"}, "values": {"host_band_gap_eV": 5.13, "stable_charges": [2, 0], "further_charges_may_be_stable": true, "transition_levels": [{"charges": "+2/0", "above_valence_band_eV": 3.81, "below_conduction_band_eV": 1.32}]}, "ground_state": {"method": "r²SCAN", "program": "our DFT code", "energy_above_hull_meV_per_atom": 35, "magnetic_order": "none"}, "notes_on_the_results": {"notes": ["Charges from +2 to 0 were calculated, in a supercell of 96 atoms whose images lie 10.4 Å apart. There, at one mean-value k-point, away from Γ, VASP relaxed ten defect structures with PBEsol, and then, with r²SCAN, the best at each charge that the defect held. A relaxation stops, often at its first step in the second functional, once it is predicted to gain under 4 meV more in the first or 8 meV in the second, and that gain is counted. One that runs out of steps may have up to 50 meV left. The size correction (after Kumagai and Oba) uses a static permittivity of 13.5 to 18.4 by axis. Of three sites it is on the one that is lowest at a charge of +2, by 0.16 and 0.84 eV in PBEsol. Its other charges were started only there, and on another site its levels may differ. Of the eight sites that O has, only three were calculated.", "VASP then ran HSE06 on three of the defect's structures and on the perfect cell, with the atoms held. Those are the states that were stable in r²SCAN or might become so, and the hybrid hasn't tested any other charge. The valence-band top is the perfect cell's highest level, moved by r²SCAN's step from its k-point to the true top, and the gap of 5.1 eV is HSE06's by our DFT code. These values leave out spin–orbit coupling, which narrows the ground state's gap by 0.06 eV.", "As the Fermi level rises through the gap, the defect's charge goes from +2 to 0. (+2/0) lies 3.81 eV above the valence-band top and 1.32 eV below the conduction-band bottom. It takes more than one electron at once, but there the charge +1 lies 0.01 eV higher, so near that a negative U isn't shown. No negative state was found to be stable in the gap.", "Counting from the valence-band top, the study from r²SCAN's energies, in the same gap, has (+2/+1) at 3.79 eV; (+1/0) at 3.83 eV.", "At a charge of +2, one O atom nearby moves 2.6 Å, into the empty site (so that the vacancy is then on that atom's site), and then has 1 W at 1.81 Å. At a charge of 0, its 2 nearest W (at first 1.85 to 2.21 Å away) move about 0.05 Å outwards.", "No run was made at a negative charge, since the search stops where PBEsol shows no level of the defect's own for more electrons, so such a state isn't ruled out.", "At a charge of +2 the vacancy has moved from the site that is named to a neighbouring one, which may be of another kind. Only the nearest neighbours are listed, so longer bonds may be left out.", "The remaining notes are on the crystal's structure and ground state.", "The crystal lies 35 meV per atom above another structure of this formula, one from the Materials Project in space group I4_1/a."]}, "run_times": {"this_property": ["Our DFT code, r²SCAN single point (48 atoms, 18 k-points): 12 s on 16 vCPUs (AMD EPYC).", "Our DFT code, HSE06 single point with band energies (48 atoms, 8 k-points, bands at 1 k-point): 2.3 min on 32 vCPUs (AMD EPYC).", "Our DFT code, r²SCAN single point with band energies (48 atoms, 32 k-points, bands at 4 k-points): 16 s on 16 vCPUs (AMD EPYC).", "Our DFT code, r²SCAN DFPT Γ-point phonons, permittivity and Born charges with their ground state (48 atoms, 18 k-points, further k-points of its own for the field's response): 4.6 min on 16 vCPUs (AMD EPYC).", "pydefect, finite-size charge corrections, 10 runs: 2 to 3 s each on 4 vCPUs, summing to 26 s.", "Its runs, timed or not, include those on the perfect crystal, and the semilocal search for the defect's structures."]}}